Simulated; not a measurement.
{"formula": "C18H19BrO2", "space_group": "P2_1", "property": "spin–orbit splittings at the band edges", "method": {"name": "r²SCAN with spin–orbit coupling", "program": "dft", "known_error": "In our tests on 11 semiconductors with no atom heavier than tellurium, r²SCAN's split-off energies were typically 5% under the measured ones (in Carrier and Wei, arXiv:cond-mat/0403409), while its gaps are usually too narrow, and its spin splittings have had only one test against measurement (Sakano et al., arXiv:1205.3005)."}, "notes": ["The bands, and so the gap, were made self-consistent with spin–orbit coupling, with no atom moved.", "Coordinates of k are in the reciprocal axes of the conventional cell.", "The remaining notes are on the crystal's structure and ground state.", "In a crystal of molecules, the gap in r²SCAN+rVV10 was typically 35 to 45% narrower than by G₀W₀ in our tests."], "values": {"r²SCAN_gap_without_the_coupling_eV": 2.84, "r²SCAN_gap_with_the_coupling_eV": 2.84, "valence_top_at": "Γ", "conduction_bottom_at": "zone-boundary point k = (0.5, 0, −0.5)", "valence_spin_splitting_meV": 0, "valence_spin_splitting_coefficient_α_eV_Å": "under 0.05", "conduction_spin_splitting_meV": 0, "conduction_spin_splitting_coefficient_α_eV_Å": "under 0.05"}, "structure": {"cell": {"a": 8.084, "b": 6.391, "c": 13.901, "beta": 94.44}, "sites": [["C", "2a", 0.0367, 0, 0.0505], ["C", "2a", 0.0448, 0.2867, 0.3727], ["C", "2a", 0.0758, 0.1637, 0.2041], ["C", "2a", 0.1026, 0.5749, 0.8047], ["C", "2a", 0.1336, 0.5168, 0.9118], ["C", "2a", 0.134, 0.3282, 0.4707], ["C", "2a", 0.1629, 0.0162, 0.1378], ["C", "2a", 0.1601, 0.1819, 0.3054], ["C", "2a", 0.1902, 0.8, 0.1844], ["C", "2a", 0.2247, 0.9768, 0.3471], ["C", "2a", 0.23, 0.1426, 0.5108], ["C", "2a", 0.2381, 0.8079, 0.2905], ["C", "2a", 0.274, 0.9763, 0.4517], ["C", "2a", 0.2774, 0.1415, 0.6096], ["C", "2a", 0.3679, 0.8125, 0.4959], ["C", "2a", 0.3668, 0.9751, 0.6516], ["C", "2a", 0.3607, 0.1156, 0.8092], ["C", "2a", 0.4117, 0.8087, 0.5937], ["H", "2a", -0.0022, 0.4336, 0.3406], ["H", "2a", 0.0635, 0.6872, 0.6192], ["H", "2a", 0.0459, 0.3777, 0.522], ["H", "2a", 0.0713, 0.319, 0.1709], ["H", "2a", 0.0755, 0.7082, 0.1709], ["H", "2a", 0.1086, 0.4371, 0.7586], ["H", "2a", 0.1929, 0.6879, 0.7821], ["H", "2a", 0.2017, 0.3711, 0.9265], ["H", "2a", 0.2011, 0.6394, 0.9532], ["H", "2a", 0.2205, 0.459, 0.4654], ["H", "2a", 0.2249, 0.1179, 0.8062], ["H", "2a", 0.2422, 0.2735, 0.6525], ["H", "2a", 0.2683, 0.2853, 0.3008], ["H", "2a", 0.2822, 0.7132, 0.1466], ["H", "2a", 0.2835, 0.6608, 0.3215], ["H", "2a", 0.4107, 0.6858, 0.4526], ["H", "2a", 0.4087, 0.072, 0.8817], ["H", "2a", 0.4071, 0.2706, 0.7911], ["H", "2a", 0.4806, 0.6786, 0.6268], ["O", "2a", 0.0668, 0.9835, 0.9671], ["O", "2a", 0.4164, 0.9593, 0.7467], ["Br", "2a", 0.3751, 0.1297, 0.1017]], "relaxed_in": "r²SCAN+rVV10", "starting_structure": "a measured one from the Crystallography Open Database"}, "ground_state": {"method": "r²SCAN+rVV10", "program": "dft", "energy_above_hull_meV_per_atom": 169, "magnetic_order": "none"}, "notes_on_the_results": {"notes": ["Without the coupling, neither edge is a threefold level that lies clear of the other bands, so no split-off energy is given.", "Spins at the valence edge: the band's two branches lie within 1 meV of each other. Near Γ they have no splitting that is linear in k, or one with a coefficient under 0.05 eV Å.", "Spins at the conduction edge: the band's two branches lie within 1 meV of each other. Near the zone-boundary point k = (0.5, 0, −0.5) they have no splitting that is linear in k, or one with a coefficient under 0.05 eV Å. The fit gives about 0.009, which is too small to be resolved here."]}, "run_times": {"this_property": ["r²SCAN single point, 2 runs (80 atoms): 14 s (18 k-points) and 27 s (60 k-points) on 16 vCPUs (AMD EPYC).", "r²SCAN single point with band energies, 3 runs (80 atoms, 18 k-points): from 24 s (bands at 22 k-points) to 33 s (bands at 42 k-points) on 16 vCPUs (AMD EPYC), summing to 82 s.", "r²SCAN+SOC single point with band energies (80 atoms, 18 k-points, with a search for the band edges over many further k-points): 3.0 min on 16 vCPUs (AMD EPYC).", "Together these used 80 vCPU-minutes."]}}